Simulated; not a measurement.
{"formula": "CuFe2InSe4", "space_group": "I-42m", "property": "altermagnetism and spin splitting", "method": {"name": "r²SCAN", "program": "dft", "known_error": "Its classing of a given order agreed with a second analysis for all 137 antiferromagnets in our tests, and r²SCAN overstated the largest splitting by 40% in the one metal that we set against photoemission (Yang et al., arXiv:2405.12575)."}, "notes": ["In the calculated order, spins are opposed in all of the Fe–Fe pairs at 4.02 Å and in none at 5.68 Å. The real crystal's pattern can be another.", "A mean splitting is over a k-mesh with points where symmetry allows no splitting, which in our tests made it typically 5% too low, and can hide most of a small one.", "The remaining notes are on the crystal's structure and ground state.", "r²SCAN's large moments can open a gap in a chalcogenide or pnictide of Fe, Co or Ni that is really a metal, as FeSe is, though a real gap may also be over twice as wide.", "r²SCAN can choose the wrong magnetic order, or give one to a crystal that really has none."], "structure": {"cell": {"a": 5.681, "c": 11.637}, "sites": [["Cu", "2a", 0, 0, 0], ["Fe", "4d", 0, 0.5, 0.25], ["In", "2b", 0, 0, 0.5], ["Se", "8i", 0.2344, 0.2344, 0.1293]], "relaxed_in": "r²SCAN", "starting_structure": "a calculated one from the Materials Project"}, "values": {"is_altermagnet": true, "largest_spin_moment_within_a_sphere_μB": 3.27, "wave_type": "g", "mean_splitting_in_the_top_1_eV_of_filled_states_eV": 0.02, "mean_splitting_in_the_bottom_1_eV_of_empty_states_eV": 0.013, "largest_splitting_in_those_filled_states_eV": 0.084, "is_clearly_below_other_sorts_of_order": true, "best_other_order_less_best_altermagnet_meV_per_magnetic_atom": 5.0}, "ground_state": {"method": "r²SCAN", "program": "dft", "energy_above_hull_meV_per_atom": 55, "magnetic_order": "antiferromagnetic"}, "notes_on_the_results": {"notes": ["It is an altermagnet, of g-wave type. No translation or inversion takes one spin's atoms to the other's, but a twofold rotation does. So the two spins' bands are split, with a sign that changes across four surfaces through Γ. Of the orders that were searched, the best that isn't an altermagnet lies 5 meV per Fe higher. That compares the best order of each sort on the structure and k-points of the search's rougher runs, and so leaves out what each gains by relaxing. An order that alternates from cell to cell is no altermagnet. For each of the 3 distinct ways to double the cell, the one that is most like this order was also run, with no atom moved from this order's own relaxed structure. The lowest of those, which alternates across the (001) planes, lies 5 meV per Fe higher. The energy that is given for the best other order counts the lowest of the doubled cells too.", "The splittings leave out spin–orbit coupling, and are between each band and the same band of the other spin at its k-point. The largest splitting found in the top 1 eV of the filled states is 0.084 eV, between −0.39 and −0.31 eV from the valence top, at a point near k = (0.6, 0.2, 0). Bands are paired in order of energy, which understates a splitting where they cross. Here k is in the reciprocal axes of the conventional cell."]}, "run_times": {"this_property": ["r²SCAN single point, 3 runs (spin-polarised): from 24 s (8 atoms, 128 k-points) to 59 s (16 atoms, 64 k-points) on 4 vCPUs (AMD EPYC), summing to 2.1 min.", "r²SCAN single point (16 atoms, 64 k-points, spin-polarised): 30 s on 16 vCPUs (AMD EPYC).", "Together these used 16 vCPU-minutes."]}}